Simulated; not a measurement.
{"formula": "Hf3Ru2Ag", "space_group": "P4/mmm", "property": "orbital make-up of the electronic states", "method": {"name": "r²SCAN, with Löwdin's projections of the states", "program": "our DFT code", "known_error": "In our tests on 61 crystals, our DFT code and VASP agreed within 0.05 eV on a centre and 1 point on a share nine times in ten, but another choice of orbitals often changes a share by 10 to 60% of itself, and typically moves a centre by 0.1 eV, or by 0.3 for an early metal's d and 0.7 for a metal's p."}, "notes": ["Our DFT code projects the states on free atoms' orbitals, made orthogonal by Löwdin's method, and our own script averages over energy, so counts and shares are approximate.", "A shell's centre is the mean energy of the middle 80% of its filled states, over all its element's atoms, and its marks are the means around their 10% and 90% points. Its count includes its share of the bonds, so a formally empty shell has one too.", "Energies are from the Fermi level, and states are counted down to −12 eV, or −17 for Hf 5d. A shell may have gaps between its marks, so its centre is a mean and needn't be a level. Weight in a distant band can pull a mark far out, and the centre too.", "Densities of states are of both spins, and are converged to about 5%, except beside narrow peaks and in dips. Those at the Fermi level are averaged over about 0.1 eV, so beside a steep edge they take in its tail.", "The rest of the states lies in shells that aren't named, such as most elements' outer s, or in no orbital, as between the atoms. Most metals' empty p shells aren't projected on, so their neighbours' counts and shares take in part of that weight.", "These states are calculated without spin–orbit coupling, which would split Hf 5d."], "values": {"filled_shells": {"Hf 5d": {"electrons_per_atom": 2.9, "centre_eV": -2.77, "lower_mark_eV": -5.1, "upper_mark_eV": -0.5}, "Ru 4d": {"electrons_per_atom": 7.4, "centre_eV": -2.93, "lower_mark_eV": -4.4, "upper_mark_eV": -1.6}, "Ag 4d": {"electrons_per_atom": 9.7, "centre_eV": -5.54, "lower_mark_eV": -6.1, "upper_mark_eV": -4.3}}, "states_at_the_fermi_level_per_eV_per_atom": 0.43, "mean_states_per_eV_per_atom_in_ranges_from_the_fermi_level": {"−1.5 to 0 eV": 0.46, "−0.3 to 0 eV": 0.54, "0 to 0.3 eV": 0.41, "0 to 1.5 eV": 0.8}, "shares_at_the_fermi_level_percent": {"Hf 5d": 60, "Ru 4d": 15, "Ag 4d": 3, "the rest": 22}, "states_at_the_fermi_level_per_eV_per_atom_of_its_element": {"Hf 5d": 0.52, "Ru 4d": 0.19, "Ag 4d": 0.079}}, "structure": {"cell": {"a": 3.217, "c": 10.321}, "sites": [["Hf", "1a", 0, 0, 0], ["Hf", "2g", 0, 0, 0.3148], ["Ru", "2h", 0.5, 0.5, 0.1598], ["Ag", "1d", 0.5, 0.5, 0.5]], "relaxed_in": "r²SCAN", "starting_structure": "a calculated one from the Alexandria database"}, "ground_state": {"method": "r²SCAN", "program": "our DFT code", "energy_above_hull_meV_per_atom": 78, "magnetic_order": "none"}, "notes_on_the_results": {"notes": ["Within 1.5 eV of the Fermi level the density of states, per eV and atom and averaged over about 0.1 eV, is highest (1.18) at the upper end of that range. Within 1.5 eV of the Fermi level it is lowest (0.34) at −0.75 eV."]}, "run_times": {"this_property": ["Our DFT code, r²SCAN single point with density of states (6 atoms, 484 k-points, 2,800-point k-mesh for the density of states): 43 s on 4 vCPUs (AMD EPYC)."]}}